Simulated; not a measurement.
{"formula": "Bi2CuTiO6", "space_group": "P2_1/c", "property": "band gap and magnetic moments under pressure", "method": {"name": "r²SCAN, from cells of slightly less and more volume with the shape and atoms relaxed, at 0 K", "program": "dft", "known_error": "In our tests of r²SCAN on nine mostly stiff crystals without moments, the gap's dE/d ln V was on average 1.0 eV from the measured one and its dE/dP 7 meV per GPa, though a soft crystal's error per GPa can be many times that, and those tests say nothing of a magnet's slopes."}, "notes": ["The slopes leave out spin–orbit coupling, which can change them.", "The remaining notes are on the crystal's structure and ground state.", "r²SCAN binds monovalent Cu in oxides too weakly against divalent Cu and the metal, by about 0.1 eV for each Cu atom in our test against measurement. So it makes Cu₂O unstable against CuO and Cu, though the real one is stable.", "r²SCAN can choose the wrong magnetic order, or give one to a crystal that really has none."], "caution": "Some of these results are doubtful; see the notes after them.", "values": {"gap_slope_with_pressure_meV_per_GPa": null, "gap_slope_with_log_volume_eV": null, "least_direct_gap_slope_with_log_volume_eV": null, "log_moment_slope_with_log_volume": 0.19, "hydrostatic_bulk_modulus_GPa": 110}, "structure": {"cell": {"a": 5.309, "b": 5.496, "c": 9.838, "beta": 121.1}, "sites": [["Bi", "4e", 0.2192, 0.0474, 0.7391], ["Cu", "2a", 0, 0, 0], ["Ti", "2d", 0.5, 0, 0.5], ["O", "4e", 0.1579, 0.2044, 0.4568], ["O", "4e", 0.2345, 0.7116, 0.4371], ["O", "4e", 0.3893, 0.0433, 0.2794]], "relaxed_in": "r²SCAN", "starting_structure": "a calculated one from the Alexandria database"}, "ground_state": {"method": "r²SCAN", "program": "dft", "energy_above_hull_meV_per_atom": 88, "band_gap_eV": 1.29, "band_gap_with_spin_orbit_eV": 1.26, "magnetic_order": "antiferromagnetic"}, "notes_on_the_results": {"notes": ["With 2% less and more volume (steps of 0.02 in ln V), and the shape and atoms relaxed, in the same magnetic order, the pressure changes by +2.40 and −2.01 GPa, which is a bulk modulus of 110 GPa. Each 1% of volume changes a by 0.11%, b by 0.10% and c by 0.59%, and the angles too.", "The r²SCAN gap changes by −68 meV when squeezed and by +31 meV when stretched. Those make no single slope. The squeezed side alone gives a dE/d ln V of 3.38 eV and the stretched side 1.57, and neither counts as a result.", "The least direct gap changes by −71 meV when squeezed and by +36 meV when stretched. Those make no single slope. The squeezed side alone gives a dE/d ln V of 3.55 eV and the stretched side 1.78, and neither counts as a result.", "The integral of the spin density's size, which is 0.11 μB per atom, changes by −0.40% when squeezed and by +0.38% when stretched, so d ln m/d ln V is 0.19.", "The remaining notes are on the crystal's structure and ground state.", "Without a U, the gap in r²SCAN of a compound with moments on an open d shell can be several times too narrow."]}, "run_times": {"this_property": ["r²SCAN relaxation in a fixed cell, 9 runs (40 atoms, 105 k-points, spin-polarised): from 94 s (3 steps) to 3.5 min (7 steps) on 16 vCPUs (AMD EPYC), summing to 23 min.", "r²SCAN single point with band energies, 3 runs (40 atoms, 105 k-points, bands at 35 k-points, spin-polarised): 51 to 77 s each on 16 vCPUs (AMD EPYC), summing to 3.1 min.", "Together these used 6.9 vCPU-hours."]}}